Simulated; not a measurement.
{"formula": "C16H11ClOSe", "space_group": "P-1", "property": "relaxed structure and formation energy", "method": {"name": "r²SCAN+rVV10", "program": "dft", "known_error": "On molecular and organic crystals with hydrogen in our tests, none with a Hubbard U, it put 14 formation energies 0.1 eV per atom below their measured enthalpies, and made volumes 5% too small, on average. Its competing phases and elements may have used any of our builds. Put on one zero, their energies agreed within 0.13 meV per atom in nine of ten, but about one magnetic run in fifty ended in another state."}, "notes": ["The hull is built from a list of measured and predicted phases of these elements, in the same method. Most of those were relaxed by a learned potential and then loosely by DFT, which in a few left the potential's cell as it was.", "The formation energy leaves out zero-point energy, which matters with so much hydrogen.", "The cohesive energy is relative to free atoms, and not to free molecules.", "An organic compound can lie far above the hull and still keep, since its bonds change only over high barriers.", "The groups are judged by their atoms' distances, and leave out bonds to metals.", "A label such as C1 counts that element's sites, in the structure's order.", "Our list of phases has no other structure of this formula, so none was compared.", "In a crystal of molecules, the gap in r²SCAN+rVV10 was typically 35 to 45% narrower than by G₀W₀ in our tests."], "values": {"formation_energy_eV_per_atom": 0.007, "energy_above_hull_meV_per_atom": 254, "cohesive_energy_eV_per_atom": 5.19, "band_gap_eV": 3.02, "gap_is_direct": false, "least_direct_gap_eV": 3.08, "density_g_per_cm3": 1.73, "volume_Å3_per_atom": 10.7, "magnetic_order": "none", "covalent_groups_of_non_metals_per_formula_unit": {"C16H11ClOSe": 1}, "dimensions_of_bonding": 0, "is_polar": false, "nearest_neighbours_Å": {"C–H": 1.08, "C–C": 1.37, "O–Se": 1.66, "C–Cl": 1.74}, "neighbours": {"C1, C2, C3, C5, C6, C7, C8, C11, C14, C15 and C16": "1 H at 1.08 to 1.09 Å and 2 C at 1.37 to 1.41 Å (C–C–C 119 to 121°)", "C4 and C12": "2 C at 1.37 to 1.41 Å (121 to 123° apart) and 1 Se at 1.96 Å", "C9": "2 C at 1.39 Å (122° apart) and 1 Cl at 1.74 Å", "C10 and C13": "3 C at 1.41 to 1.43 Å", "H1, H2, H3, H4, H5, H6, H7, H8, H9, H10 and H11": "1 C at 1.08 to 1.09 Å", "O": "1 Se at 1.66 Å", "Se": "1 O at 1.66 Å and 2 C at 1.96 Å", "Cl": "1 C at 1.74 Å"}, "lowest_mixture_of_other_formulas": [{"formula": "C", "share_of_atoms": 0.467}, {"formula": "CH4", "space_group": "I-43m", "share_of_atoms": 0.333, "formation_energy_eV_per_atom": -0.258, "structure_is_from": "the Materials Project"}, {"formula": "(H3O)Cl", "space_group": "R3m", "share_of_atoms": 0.167, "formation_energy_eV_per_atom": -0.969, "structure_is_from": "the Materials Project"}, {"formula": "Se", "share_of_atoms": 0.033}], "energy_above_that_mixture_meV_per_atom": 254}, "structure": {"cell": {"a": 7.537, "b": 9.158, "c": 9.809, "alpha": 84.48, "beta": 73.27, "gamma": 82.97}, "sites": [["C", "2i", 0.0485, 0.2839, 0.4293], ["C", "2i", 0.0742, 0.8991, 0.6704], ["C", "2i", 0.0946, 0.0135, 0.3072], ["C", "2i", 0.0949, 0.7638, 0.6115], ["C", "2i", 0.1781, 0.2931, 0.8847], ["C", "2i", 0.1903, 0.3418, 1.0094], ["C", "2i", 0.2179, 0.1973, 0.4077], ["C", "2i", 0.2183, 0.385, 0.758], ["C", "2i", 0.2386, 0.0637, 0.3462], ["C", "2i", 0.2438, 0.4836, 0.0135], ["C", "2i", 0.2618, 0.534, 0.1399], ["C", "2i", 0.2688, 0.523, 0.7606], ["C", "2i", 0.2848, 0.578, 0.8858], ["C", "2i", 0.3158, 0.6712, 0.1418], ["C", "2i", 0.3407, 0.7186, 0.8911], ["C", "2i", 0.355, 0.7647, 0.0164], ["H", "2i", 0.0301, 0.3884, 0.4773], ["H", "2i", 0.113, 0.9074, 0.2622], ["H", "2i", 0.1355, 0.1844, 0.8834], ["H", "2i", 0.1596, 0.2717, 0.1072], ["H", "2i", 0.1885, 0.9387, 0.6979], ["H", "2i", 0.2093, 0.3487, 0.6583], ["H", "2i", 0.2356, 0.462, 0.2363], ["H", "2i", 0.3314, 0.2347, 0.4377], ["H", "2i", 0.3338, 0.704, 0.2397], ["H", "2i", 0.3777, 0.79, 0.7945], ["H", "2i", 0.4013, 0.8721, 0.0178], ["O", "2i", 0.3098, 0.5241, 0.4658], ["Se", "2i", 0.3328, 0.64, 0.5786], ["Cl", "2i", 0.4498, 0.9536, 0.3199]], "relaxed_in": "r²SCAN+rVV10", "before_relaxation": {"source": "a measured one from the Crystallography Open Database", "space_group": "P-1", "cell": {"a": 7.759, "b": 9.167, "c": 10.057, "alpha": 84.94, "beta": 73.65, "gamma": 82.68}, "sites": [["C", "2i", 0.0434, 0.2867, 0.4221], ["C", "2i", 0.0741, 0.8986, 0.67], ["C", "2i", 0.0906, 0.0138, 0.3088], ["C", "2i", 0.0949, 0.7629, 0.6145], ["C", "2i", 0.1783, 0.2939, 0.8739], ["C", "2i", 0.1901, 0.3412, 0.9951], ["C", "2i", 0.2101, 0.2012, 0.401], ["C", "2i", 0.2177, 0.3861, 0.7508], ["C", "2i", 0.2297, 0.0662, 0.3443], ["C", "2i", 0.2433, 0.4808, 0.0014], ["C", "2i", 0.262, 0.5303, 0.1264], ["C", "2i", 0.2676, 0.5222, 0.7556], ["C", "2i", 0.2836, 0.5759, 0.8791], ["C", "2i", 0.3162, 0.6638, 0.1308], ["C", "2i", 0.3391, 0.7141, 0.8873], ["C", "2i", 0.3545, 0.7578, 0.0104], ["H", "2i", 0.0332, 0.3772, 0.465], ["H", "2i", 0.1267, 0.9284, 0.2416], ["H", "2i", 0.1358, 0.195, 0.8637], ["H", "2i", 0.1643, 0.2766, 0.0908], ["H", "2i", 0.1772, 0.9393, 0.696], ["H", "2i", 0.2099, 0.3573, 0.6629], ["H", "2i", 0.2419, 0.4625, 0.2223], ["H", "2i", 0.3154, 0.2404, 0.4384], ["H", "2i", 0.3342, 0.6745, 0.2339], ["H", "2i", 0.3731, 0.7763, 0.799], ["H", "2i", 0.3843, 0.8539, 0.0263], ["O", "2i", 0.3093, 0.5267, 0.4669], ["Se", "2i", 0.3277, 0.6408, 0.5809], ["Cl", "2i", 0.4364, 0.957, 0.3196]]}}, "measured": ["Measured at 292 K: a = 7.759 Å, b = 9.167 Å, c = 10.057 Å, α = 84.94°, β = 73.65° and γ = 82.68° (Journal of Organic Chemistry, 2006; COD 4021816). The relaxed volume is 5.5% smaller. In the measured cell, the relaxed fractional coordinates put every atom but H within 0.15 Å of its measured place, and every H within 0.29 Å. A measured place of H is often rough, above all where it was found with X-rays, which hardly see H and put it too near the atom that it is bonded to."], "notes_on_the_results": {"notes": ["DFT reaches this structure both by itself and after a learned potential has taken the relaxation's first steps. No distortion of lower symmetry was looked for, except any that an order of spins or orbitals brings, so the crystal may be unstable against one.", "Its volume ends 6% smaller than in the measured structure from which it began. The calculation leaves out thermal and zero-point expansion.", "The strongest bonds, judged by their lengths, form separate C₁₆H₁₁OSeCl groups, and the shortest contact between those is H–H at 2.10 Å. Between atoms other than H it is O–Se at 2.86 Å.", "The formation energy is relative to graphite, H₂ molecules, O₂ molecules, trigonal Se and Cl₂ molecules.", "No moments survive from a start with parallel spins.", "The band gap is indirect, from the zone-boundary point k = (0.5, 0, 0.5) to Γ. The least direct gap lies at Γ. Here k is in the reciprocal axes of the conventional cell."]}, "run_times": {"relaxation_and_ground_state": ["The learned potential PET-MAD, first guess at the structure, which DFT may not use (60 atoms): 60 s on 4 vCPUs (AMD EPYC).", "r²SCAN+rVV10 single point, 2 runs (60 atoms, 18 k-points, spin-polarised): 12 to 18 s each on 16 vCPUs (AMD EPYC).", "r²SCAN+rVV10 relaxation, 3 runs (60 atoms): from 25 s (60 k-points, 2 steps) to 36 s (18 k-points, 14 steps) on 16 vCPUs, summing to 96 s.", "r²SCAN+rVV10 single point with band energies, 2 runs (60 atoms, 18 k-points): 28 s (bands at 94 k-points) and 29 s (bands at 51 k-points) on 16 vCPUs.", "Together these used 53 vCPU-minutes."]}}